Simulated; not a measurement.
{"formula": "ZnBeGe2N4", "space_group": "I-4", "property": "Seebeck coefficient against doping and temperature", "of": {"carriers": "holes"}, "method": {"name": "Boltzmann equation at a constant relaxation time, on HSE06's bands with spin–orbit coupling, as our own script fitted them to its levels and r²SCAN's", "program": "The DFT code and BoltzTraP2 26.3.1"}, "notes": ["BoltzTraP2 interpolated the bands from 315 k-points that symmetry leaves distinct, and misses further points near the edges by about 2 meV.", "Each mass is that of one parabolic band with as many holes and the same conductivity or Seebeck coefficient.", "The values without an axis are for grains of all orientations side by side.", "While one sign of carrier conducts, the coefficient depends on how the relaxation time changes with energy, and not on its length. The second set of values has scattering in proportion to the density of states, which in doped crystals missed measurements by more, nearly always falling short, and sometimes had the wrong sign.", "Doping only moves the Fermi level in the static crystal's bands, which is crude at 10²¹ per cm³. Phonon drag and polarons are left out, and whether the crystal can be so doped or so heated isn't calculated.", "The remaining notes are on the crystal's structure and ground state.", "The gap in r²SCAN is typically 20 to 30% too narrow, by our tests."], "caution": "Some of these results are doubtful; see the notes after them.", "structure": {"cell": {"a": 4.352, "c": 8.648}, "sites": [["Zn", "2a", 0, 0, 0], ["Be", "2c", 0, 0.5, 0.25], ["Ge", "2b", 0, 0, 0.5], ["Ge", "2d", 0, 0.5, 0.75], ["N", "8g", 0.2286, 0.2429, 0.3658]], "relaxed_in": "r²SCAN", "starting_structure": "a calculated one from the Open Quantum Materials Database"}, "values": {"net_doping_per_cm3": [1e+18, 1e+19, 1e+20, 1e+21], "seebeck_coefficient_microvolt_per_K": {"300 K": [592, 395, 207, 86], "600 K": [709, 511, 318, 155], "900 K": [780, 582, 386, 205]}, "seebeck_coefficient_with_scattering_by_density_of_states_microvolt_per_K": {"300 K": [520, 324, 144, 35], "600 K": [624, 426, 234, 82], "900 K": [690, 492, 297, 126]}, "seebeck_coefficient_by_axis_microvolt_per_K": {"a": {"300 K": [594, 396, 208, 84], "600 K": [708, 510, 316, 153], "900 K": [779, 580, 384, 204]}, "c": {"300 K": [588, 391, 206, 91], "600 K": [712, 515, 322, 159], "900 K": [783, 585, 389, 207]}}, "conductivity_over_relaxation_time_1e18_per_ohm_m_s": {"300 K": [0.032, 0.32, 3.1, 26], "600 K": [0.028, 0.28, 2.8, 25], "900 K": [0.025, 0.25, 2.5, 24]}, "conductivity_over_relaxation_time_by_axis_1e18_per_ohm_m_s": {"a": {"300 K": [0.034, 0.34, 3.3, 28], "600 K": [0.03, 0.3, 2.9, 26], "900 K": [0.026, 0.26, 2.6, 25]}, "c": {"300 K": [0.029, 0.29, 2.7, 24], "600 K": [0.025, 0.25, 2.5, 23], "900 K": [0.023, 0.23, 2.3, 22]}}, "fermi_level_below_the_valence_band_top_eV": {"300 K": [-0.11, -0.05, 0.02, 0.14], "600 K": [-0.28, -0.16, -0.04, 0.12], "900 K": [-0.49, -0.31, -0.13, 0.08]}, "conductivity_mass_in_electron_masses": {"300 K": [0.88, 0.88, 0.9, 1.1], "600 K": [1.0, 1.0, 1.0, 1.1], "900 K": [1.1, 1.1, 1.1, 1.2]}, "seebeck_mass_in_electron_masses": {"300 K": [2.1, 2.1, 2.2, 3.0], "600 K": [2.7, 2.7, 2.7, 3.2], "900 K": [3.1, 3.1, 3.1, 3.3]}, "highest_power_factor_over_relaxation_time_1e10_W_per_m_K2_s": {"300 K": 19, "600 K": 61, "900 K": 100}, "doping_at_that_power_factor_per_cm3": {"300 K": 1e+21, "600 K": 1e+21, "900 K": 1e+21}, "seebeck_coefficient_at_that_power_factor_microvolt_per_K": {"300 K": 86, "600 K": 155, "900 K": 205}, "with_a_coefficient_of_at_least_100_microvolt_per_K": {"highest_power_factor_over_relaxation_time_1e10_W_per_m_K2_s": {"300 K": 18}, "doping_at_that_power_factor_per_cm3": {"300 K": 7e+20}, "seebeck_coefficient_at_that_power_factor_microvolt_per_K": {"300 K": 100}}, "gap_of_these_bands_eV": 3.82}, "ground_state": {"method": "r²SCAN", "program": "dft", "energy_above_hull_meV_per_atom": 38, "magnetic_order": "none"}, "notes_on_the_results": {"notes": ["The bands are r²SCAN's, corrected by a fit to HSE06's own levels at 60 k-points. Near the edges the fit misses a point that is left out of it by about 2 meV, on average.", "The bands have a gap of 3.82 eV, against a gap of 2.91 eV in r²SCAN with spin–orbit coupling.", "Within 0.3 eV of their top, the valence bands have maxima at Γ (one valley, shared by 2 bands) and at Γ (one valley, 0.21 eV lower).", "The highest power factor is sought among the dopings of 10¹⁷ to 10²¹ per cm³ that give the coefficient the carriers' own sign, and leave the Fermi level within 0.5 eV of the gap. At 300, 600 and 900 K it is still rising at one of those limits. At 300 K its coefficient is under 100 μV/K in size, so the carriers' own conduction of heat would leave a poor thermoelectric."], "on_the_method": {"known_error": "In our only tests with gaps over 1 eV in r²SCAN, on three oxides and TiCoSb, whose gaps reach 2.2 eV, it fell short of all 14 measured coefficients, typically by a third."}}, "run_times": {"this_property": ["r²SCAN+SOC single point with band energies, 3 runs (8 atoms, 128 k-points): from 12 s (bands at 67 k-points) to 19 s (bands at 165 k-points) on 16 vCPUs (AMD EPYC), summing to 48 s.", "r²SCAN+SOC single point with band energies, 3 runs (8 atoms, 128 k-points): from 12 s (bands at 9 k-points) to 14 s (bands at 14 k-points) on 4 vCPUs (AMD EPYC), summing to 39 s.", "Gaussian-process model of a hybrid's correction to the bands, 3 runs: 1 to 3 s each on 4 vCPUs, summing to 7 s.", "HSE06+SOC single point with band energies, 2 runs (8 atoms, 75 k-points, light settings): 72 s (bands at 20 k-points) and 90 s (bands at 26 k-points) on 16 vCPUs (AMD EPYC).", "BoltzTraP2, band interpolation and Boltzmann transport (8 atoms, 10 bands, 315 irreducible k-points): 14 s on 4 vCPUs (Intel Xeon).", "BoltzTraP2, band interpolation and search for valleys (8 atoms, 10 bands, 315 irreducible k-points): 4 s on 4 vCPUs (Intel Xeon).", "Together these used 60 vCPU-minutes."]}}